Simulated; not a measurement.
{"formula": "Sr2Pt3Ga4Sn", "space_group": "P-4m2", "property": "relaxed structure and formation energy", "method": {"name": "r²SCAN", "program": "our DFT code", "known_error": "On alloys and other crystals with few anions or none in our tests, it missed measured formation enthalpies by 0.05 eV per atom and volumes by 1.5% on average. Its competing phases and elements may have used any of our builds. Put on one zero, their energies agreed within 0.13 meV per atom in nine of ten, but about one magnetic run in fifty ended in another state."}, "notes": ["A learned potential took the relaxation's first steps, and DFT finished it. No distortion of lower symmetry was looked for, except any that an order of spins or orbitals brings, so the crystal may be unstable against one.", "The values with spin–orbit coupling rest on a further run, with no atom moved. All the others leave it out. In our tests on six compounds, our DFT code and VASP differed by 0.01 eV per atom on average in the coupling's effect on the formation energy.", "The hull is built from a list of measured and predicted phases of these elements, in the same method. Most of those were relaxed by a learned potential and then loosely by DFT, which in a few left the potential's cell as it was.", "In our tests the cohesive energies of 22 transition metals missed by 0.4 eV per atom on average, and a compound carries its elements' errors in proportion.", "The states at the Fermi level are averaged over about 0.1 eV.", "A label such as Pt1 counts that element's sites, in the structure's order.", "The formation energy is relative to fcc Sr (ferromagnetic in r²SCAN, unlike the real metal; the moments lower that metal by about 8 meV per Sr atom), fcc Pt, α-Ga and grey Sn.", "Our list of phases has no other structure of this formula, so none was compared.", "r²SCAN puts grey tin, the reference for Sn, about 0.1 eV per atom too far below white tin, the metal (against the real difference in Mehl et al., arXiv:2010.07168). So a metal's formation energy can be about 0.1 eV too high for each Sn atom, as our fit to measured intermetallics also finds, with a wide scatter. That changes its energy above the hull only where elemental Sn is a competing phase."], "values": {"formation_energy_eV_per_atom": -0.806, "energy_above_hull_meV_per_atom": 38, "cohesive_energy_eV_per_atom": 4.33, "band_gap_eV": 0.0, "states_at_fermi_level_per_eV_per_atom": 0.46, "unenhanced_sommerfeld_coefficient_mJ_per_K2_per_mol_of_atoms": 1.09, "density_g_per_cm3": 9.3, "volume_Å3_per_atom": 20.68, "magnetic_order": "none", "formation_energy_with_spin_orbit_eV_per_atom": -0.786, "band_gap_with_spin_orbit_eV": 0.0, "states_at_fermi_level_with_spin_orbit_per_eV_per_atom": 0.46, "dimensions_of_bonding": 3, "is_polar": false, "nearest_neighbours_Å": {"Pt–Ga": 2.5, "Ga–Sn": 2.71, "Sr–Ga": 3.31}, "neighbours": {"Sr": "8 Ga (4 at 3.31 and 4 at 3.41 Å), 6 Pt (4 at 3.36 and 2 at 3.55 Å) and 2 Sn at 3.55 Å", "Pt1": "4 Ga at 2.71 Å, 4 Sn at 3.09 Å and 4 Sr at 3.55 Å [distorted cuboctahedron]", "Pt2": "5 Ga (1 at 2.50 and 4 at 2.55 Å) and 4 Sr at 3.36 Å", "Ga1 and Ga2": "4 Pt at 2.55 Å, 4 Ga at 3.09 Å and 4 Sr at 3.41 Å", "Ga3": "3 Pt (1 at 2.50 and 2 at 2.71 Å), 2 Sn at 2.71 Å and 4 Sr at 3.31 Å", "Sn": "4 Ga at 2.71 Å, 4 Pt at 3.09 Å and 4 Sr at 3.55 Å [distorted cuboctahedron]"}, "lowest_mixture_of_other_formulas": [{"formula": "Sr2Pt3Ga5", "space_group": "Ibam", "share_of_atoms": 0.625, "formation_energy_eV_per_atom": -0.857, "structure_is_from": "Alexandria"}, {"formula": "SrPtSn2", "space_group": "Cmcm", "share_of_atoms": 0.2, "formation_energy_eV_per_atom": -0.806, "structure_is_by_analogy": true}, {"formula": "SrPt3Ga5", "space_group": "Pnma", "share_of_atoms": 0.113, "formation_energy_eV_per_atom": -0.788, "structure_is_by_analogy": true}, {"formula": "SrPt2Ga2", "space_group": "P4/nmm", "share_of_atoms": 0.062, "formation_energy_eV_per_atom": -0.935, "structure_is_from": "Alexandria"}], "energy_above_that_mixture_meV_per_atom": 38}, "structure": {"cell": {"a": 4.37, "c": 10.832}, "sites": [["Sr", "2g", 0, 0.5, 0.2581], ["Pt", "1a", 0, 0, 0], ["Pt", "2g", 0, 0.5, 0.6209], ["Ga", "1c", 0.5, 0.5, 0.5], ["Ga", "1d", 0, 0, 0.5], ["Ga", "2g", 0, 0.5, 0.8521], ["Sn", "1b", 0.5, 0.5, 0]], "relaxed_in": "r²SCAN", "before_relaxation": {"source": "a calculated one from the Alexandria database", "space_group": "P-4m2", "cell": {"a": 4.405, "c": 10.946}, "sites": [["Sr", "2g", 0, 0.5, 0.2574], ["Pt", "1a", 0, 0, 0], ["Pt", "2g", 0, 0.5, 0.622], ["Ga", "1c", 0.5, 0.5, 0.5], ["Ga", "1d", 0, 0, 0.5], ["Ga", "2g", 0, 0.5, 0.8522], ["Sn", "1b", 0.5, 0.5, 0]]}}, "notes_on_the_results": {"notes": ["No lower state came from starting with parallel spins."]}, "run_times": {"relaxation_and_ground_state": ["The learned potential PET-MAD, first guess at the structure, which DFT may not use (10 atoms): 13 s on 4 vCPUs (AMD EPYC).", "Our DFT code, r²SCAN single point, 5 runs (10 atoms): from 12 s (144 k-points, light settings) to 34 s (432 k-points) on 4 vCPUs (AMD EPYC), summing to 1.9 min.", "Our DFT code, r²SCAN relaxation, 2 runs (10 atoms): 12 s (196 k-points, 5 steps) and 16 s (432 k-points, 4 steps) on 16 vCPUs (AMD EPYC).", "Our DFT code, r²SCAN single point with band energies (10 atoms, 256 k-points, bands at 121 k-points): 16 s on 16 vCPUs (AMD EPYC).", "Our DFT code, r²SCAN single point with density of states (10 atoms, 147 k-points, 1,176-point k-mesh for the density of states): 13 s on 16 vCPUs (AMD EPYC).", "Our DFT code, r²SCAN+SOC single point with density of states (10 atoms, 147 k-points, 1,176-point k-mesh for the density of states): 47 s on 16 vCPUs (AMD EPYC).", "Together these used 36 vCPU-minutes."]}}